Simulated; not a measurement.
{"formula": "Cd3As2", "space_group": "I4_1/acd", "property": "a calculation that gave no result", "of": "relaxed structure and ground state", "method": {"name": "HSE06", "program": "The DFT code and perhaps 0.2.0", "in_general": "The crystal is relaxed with density functional theory in a plane-wave PAW code, using HSE06, a hybrid functional with a quarter of exact exchange at short range, with spin. DFT starts from a learned potential's guess (PET-MAD or PET-OMat) where that lies near the starting structure, and from the starting structure too where the guess goes far. A few collinear magnetic orders are tried wherever a moment survives, and the relaxation keeps the starting symmetry unless such an order lowers it. All this is at 0 K, for perfectly ordered crystals, without zero-point energy, spin–orbit coupling, a Hubbard U or long-range dispersion forces. Here r²SCAN relaxes each crystal first and searches its magnetic orders. HSE06 then relaxes it again on a coarser k-mesh, and its energy is corrected to the usual mesh by the change that r²SCAN shows between the two. That leaves an error of about 2 meV per atom in an insulator, and up to 20 in a metal. Where both functionals give a crystal no moments and a gap of over 0.15 eV, and r²SCAN shows that the coarser mesh displaces its structure, that is corrected in the same way."}, "notes": ["Its times may leave out other runs that it had begun."], "structure": {"relaxed_in": null, "starting_structure": "a measured one from the Crystallography Open Database", "before_relaxation": {"space_group": "I4_1/acd", "origin_choice": 2, "cell": {"a": 12.633, "c": 25.427}, "sites": [["Cd", "32g", 0.1078, 0.1383, 0.3225], ["Cd", "32g", 0.1188, 0.1061, 0.0625], ["Cd", "32g", 0.1196, 0.1105, 0.6975], ["As", "16d", 0, 0.25, 0.2507], ["As", "16e", 0.2392, 0, 0.25], ["As", "32g", 0.0079, 0.004, 0.6268]]}}, "notes_on_the_results": {"notes": ["It was stopped before it finished."]}, "run_times": {"this_calculation": ["The learned potential PET-MAD, first guess at the structure, which DFT may not use (80 atoms): 16 s on 4 vCPUs (AMD EPYC).", "r²SCAN single point, 4 runs (80 atoms): from 62 s (9 k-points, spin-polarised) to 2.0 min (75 k-points) on 16 vCPUs, summing to 6.1 min.", "r²SCAN relaxation (80 atoms, 3×3×3 k-mesh, 5 steps): 4.0 min on 16 vCPUs (Intel Xeon).", "HSE06 relaxation, unfinished (80 atoms, 4 k-points): 10 h on 32 vCPUs (Intel Xeon).", "Together these used 323 vCPU-hours."]}}